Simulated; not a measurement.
{"formula": "Ba5Ga6O14", "space_group": "Cmc2_1", "property": "large polarons", "method": {"name": "r²SCAN, by Fröhlich's model and Feynman's solution of it, from the band masses, the Born charges and the vibrations at Γ", "program": "dft", "known_error": "In our tests on six simple semiconductors and halides, the electrons' coupling lay within 20% of the value that follows from measurements in five (listed by Devreese, arXiv:cond-mat/0004497) and was half of it in CuCl (whose measured phonon we took from memory), and holes, edges of d or f bands and compounds of Pb, Bi or Po weren't tested."}, "notes": ["Masses are in electron masses, at the polar phonons' energy from each band edge, and α is the Fröhlich coupling. The model leaves out short-range forces, which can trap a carrier whatever its α.", "Here k is in the reciprocal vectors of the cell that is given.", "The remaining notes are on the crystal's structure and ground state.", "The gap in r²SCAN is typically 20 to 30% too narrow, by our tests."], "caution": "Some of these results are doubtful; see the notes after them.", "structure": {"cell": {"a": 12.083, "b": 11.72, "c": 11.445}, "sites": [["Ba", "4a", 0, 0.0113, 0], ["Ba", "8b", 0.1433, 0.3345, 0.0407], ["Ba", "8b", 0.1539, 0.3652, 0.4706], ["Ga", "4a", 0, 0.1987, 0.2796], ["Ga", "4a", 0, 0.4922, 0.7584], ["Ga", "8b", 0.1364, 0.1545, 0.7362], ["Ga", "8b", 0.2413, 0.0959, 0.2573], ["O", "4a", 0, 0.1615, 0.6653], ["O", "4a", 0, 0.1936, 0.1234], ["O", "4a", 0, 0.355, 0.3132], ["O", "4a", 0, 0.494, 0.5995], ["O", "8b", 0.128, 0.4428, 0.8367], ["O", "8b", 0.127, 0.1434, 0.3569], ["O", "8b", 0.1504, 0.151, 0.8935], ["O", "8b", 0.2056, 0.0261, 0.6616], ["O", "8b", 0.2183, 0.2764, 0.6709]], "relaxed_in": "r²SCAN", "starting_structure": "a calculated one from the Materials Project"}, "values": {"electron_frohlich_coupling": 2.06, "electron_polaron_binding_meV": 107, "electron_polaron_mass_m_e": 0.58, "hole_frohlich_coupling": 8.94, "hole_polaron_binding_meV": null, "hole_polaron_mass_m_e": null, "mean_longitudinal_polar_phonon_meV": 50}, "ground_state": {"method": "r²SCAN", "program": "dft", "energy_above_hull_meV_per_atom": 42, "magnetic_order": "none"}, "notes_on_the_results": {"notes": ["ε∞ is 3.42 and ε₀ is 10.2, and 1/ε∞ − 1/ε₀, as a mean over directions, is 0.194. The longitudinal polar modes that screen most lie between 21 and 88 meV. One mean stands for them only roughly.", "Electrons, at Γ: the conductivity mass is 0.39, and α uses ⟨√m⟩² = 0.38. Summed over the polar modes, α is 2.06, and with a mean phonon of 50 meV the length √(ħ/2mω) is 14.0 Å. The polaron is bound by 107 meV, and its mass is 0.58.", "Holes, at the zone-boundary point k = (1, 0, 0): the conductivity mass is 8.1, and α uses ⟨√m⟩² = 7.2. Summed over the polar modes, α is 8.94, and with a mean phonon of 51 meV the length √(ħ/2mω) is 3.2 Å. The polaron is bound by 575 meV, and its mass is 640. With the band's anisotropy, the coupling adds to the polaron's mass, to first order, as α = 10.45 would in a round band. By direction and band, the masses run from about 2.7 to 13 or more, so one mass stands for them only roughly. The polaron's binding and mass count as no value, since so strongly coupled a carrier may well trap itself and hop, which a large polaron's model doesn't describe. Many carriers would lie further from the edge than the band was followed, so the conductivity mass and the polaron's mass are rough.", "Each band within 0.12 eV of an edge is calculated out to 0.4 Å⁻¹ from it, and interpolated smoothly between the calculated directions. The conductivity mass is from the carriers' mean squared speed in those bands, by Boltzmann's weights. Their kT is set to two fifths of the phonons' energy, so that a parabolic band's current would be carried at that energy.", "For the coupling and the range of masses, a band is taken as a parabola in each direction, which understates α and the polaron's mass where it flattens further out. Where it doesn't reach the phonons' energy, the parabola is fitted where it comes nearest to that, and is rough. In the coupling, a split-off band counts by its Boltzmann factor at 300 K, or is left out if it's over 0.04 eV away and flat in some direction. A polaron's mass is the conductivity mass times the factor that Feynman's whole solution gives for the ellipsoid that best fits its band.", "The lowest vibration at Γ, at 3 cm⁻¹, is too near zero to tell whether the crystal would distort.", "The stiffness against its softest strain is too small, or too uncertain, to tell whether the structure is mechanically stable."]}, "run_times": {"this_property": ["r²SCAN DFPT Γ-point phonons, permittivity and Born charges with their ground state (50 atoms, 16 k-points, further k-points of its own for the field's response): 4.6 min on 16 vCPUs (AMD EPYC).", "r²SCAN single point with band energies, 2 runs (50 atoms, 16 k-points, bands at 56 k-points): 1.7 to 2.2 min each on 16 vCPUs (Intel Xeon).", "Together these used 2.3 vCPU-hours."]}}